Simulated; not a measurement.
{"formula": "Sr2Ag3ZnGe4", "space_group": "P-4m2", "property": "optical response and colour of a metal", "method": {"name": "r²SCAN", "program": "dft", "known_error": "In our tests on 21 metals, its reflectance near 633 nm missed the measured one by 4 percentage points in the median, but by 19 to 28 in copper, TiN and AuAl₂, and in an earlier test by 38 in VN."}, "notes": ["The spectrum is that of independent particles, without local fields or spin–orbit coupling. The free electrons' damping isn't calculated, but taken as 0.1 eV. The transitions between bands are smeared by 0.1 eV, and their lifetimes, which would smooth peaks and dips, are left out.", "A reflectance is a flat surface's at normal incidence, and the colour is that of its mirror reflection in daylight. They and ε are means over polarisations. The film is free-standing and has that mean ε, and the sunlight is AM1.5G. The sphere is far smaller than the wavelength, and a value for a range is a mean over photon energy. The dip is the lowest clear local minimum from 390 to 750 nm, and its place is only rough.", "r²SCAN puts the filled d bands of Ag too high, so any transitions from them begin too low, in a true metal by some tenths of an eV.", "The lowest plasmon is taken as the first energy at which ε₁ rises through zero with an ε₂ under 2, or under 5 if that zero is sharp. The strongest peak of energy loss can lie far higher. Over 8 eV ε₁ often grazes zero, so the plasmon can be many eV wide, and another zero could have counted. Its energy hasn't been tested against measurement."], "structure": {"cell": {"a": 4.386, "c": 11.121}, "sites": [["Sr", "2g", 0, 0.5, 0.2458], ["Ag", "1a", 0, 0, 0], ["Ag", "2g", 0, 0.5, 0.637], ["Zn", "1b", 0.5, 0.5, 0], ["Ge", "1c", 0.5, 0.5, 0.5], ["Ge", "1d", 0, 0, 0.5], ["Ge", "2g", 0, 0.5, 0.8689]], "relaxed_in": "r²SCAN", "starting_structure": "a calculated one from the Alexandria database"}, "values": {"unscreened_plasma_energy_of_free_electrons_eV": 4.82, "least_unscreened_plasma_energy_over_polarisations_eV": 3.38, "polarisation_of_plasmon_and_onset": "across c", "lowest_plasmon_eV": 12.84, "interband_onset_eV": null, "reflectance_percent": {"450 nm": 44, "550 nm": 36, "633 nm": 49, "650 nm": 52}, "permittivity_at_633_nm": {"ε1": -2.8, "ε2": 5.8}, "dip_in_reflectance": {"wavelength_nm": 560, "reflectance_percent": 36}, "interband_ε2": {"0.5 eV": 93, "0.75 eV": 37, "1 eV": 27, "1.25 eV": 17, "1.5 eV": 11, "2 eV": 5.5, "3 eV": 12, "5 eV": 6.0}, "plasmonic_quality_−ε1/ε2_at_633_nm": 0.49, "colour_CIELAB": {"L*": 68, "a*": 10, "b*": -6, "C*": 12}, "sunlight_absorbed_by_an_opaque_piece_percent": 39, "daylight_through_a_10_nm_film_percent": 48, "width_of_hyperbolic_range_eV": 0.0, "absorption_of_a_small_sphere_in_water_um2_per_um3": {"400 to 700 nm": 22, "700 to 1350 nm": 7.1}, "mean_interband_ε2_from_800_to_2500_nm": 30}, "ground_state": {"method": "r²SCAN", "program": "dft", "energy_above_hull_meV_per_atom": 72, "magnetic_order": "none"}, "notes_on_the_results": {"notes": ["The free electrons' plasma energy is 4.82 eV (5.4 across c and 3.4 along c). The plasmon is given for light polarised across c, where the crystal conducts best. That polarisation's ε₁ first rises through zero at 2.23 eV, but with an ε₂ of 7.2 that is too damped to count as a plasmon. The lowest zero that is sharp, or has little loss, is the plasmon at 12.84 eV.", "Up to 8 eV, the mean ε₂ of the transitions between bands has a local peak of 13 at 2.8 eV. For light polarised across c, the ε₂ of the transitions between bands is already over 1 at 0.3 eV, the lowest energy that is looked at, so no onset is given. A clear window, in which it stays under 1 just above the plasmon, is looked for only where the plasmon lies under 5 eV.", "At 633 nm, by axis, ε is −5.6 + 5.9i across c and 2.7 + 5.6i along c. Depending on the polarisation, it reflects 61% across c and 26% along c, a contrast of 34 points by the unrounded values.", "Between 0.5 and 5 eV, a small sphere of it in water absorbs with its most prominent peak at 2.04 eV, where its cross-section for each volume is 30 μm² per μm³ and ε is −3.5 + 5.7i for the polarisation that absorbs most. By 5 eV that cross-section has risen further, to 90. The sphere's plasmon needs ε₁ near −3.5 and a small ε₂.", "From 2.86 eV to 3.69 eV, ε₁ is negative for one polarisation and positive for another, and that is the widest of several such stretches. But to count as hyperbolic it has to be larger in size than ε₂ in both, and no such range is 0.05 eV wide. Within that stretch it comes nearest at 3.39 eV, where ε is −1.0 + 9.5i across c and 1.2 + 11i along c."]}, "run_times": {"this_property": ["r²SCAN single point with independent-particle optics (10 atoms, 294 k-points, 147-point k-mesh for the optics, 145 bands, k·p interpolation between the k-points): 1.9 min on 4 vCPUs (AMD EPYC)."]}}